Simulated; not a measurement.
{"formula": "Ba(AsF6)2", "space_group": "P1", "property": "point defect", "of": {"defect": "Mo on As's site", "site": ["As", "1a", 0.4859, 0.5433, 0.2646]}, "method": {"name": "r²SCAN+rVV10 supercell at one k-point, searched from several starting structures in PBEsol, corrected for its size, and set against HSE06's band edges", "program": "VASP 6.6.1, with our DFT code for the band edges and the permittivity, and pydefect 0.10.1 for the correction"}, "notes": ["Charges from +1 to −1 were calculated, in a supercell of 60 atoms whose images lie 9.8 Å apart. There, at one mean-value k-point, away from Γ, VASP relaxed 13 defect structures with PBEsol, and then, with r²SCAN+rVV10, the best at each charge that the defect held. A relaxation stops, often at its first step in the second functional, once it is predicted to gain under 4 meV more in the first or 8 meV in the second, and that gain is counted. One that runs out of steps may have up to 50 meV left. The size correction (after Kumagai and Oba) uses a static permittivity of 3.8 to 4.9 by axis. Of two sites it is on the one that is lowest at a charge of +1, by 0.03 eV in PBEsol. Its other charges were started only there, and on another site its levels may differ.", "Where Mo has a partly filled d or f shell, its levels are less sure, since r²SCAN misplaces such a shell.", "The remaining notes are on the crystal's structure and ground state.", "The gap of a halide in r²SCAN+rVV10 is typically 25 to 35% too narrow, by our tests."], "caution": "Some of these results are doubtful; see the notes after them.", "values": {"host_band_gap_eV": 8.05, "stable_charges": [1, 0, -1], "transition_levels": [{"charges": "+1/0", "above_valence_band_eV": 4.01, "below_conduction_band_eV": 4.05}, {"charges": "0/-1", "above_valence_band_eV": 6.51, "below_conduction_band_eV": 1.54}], "formation_energy_with_fermi_level_at_valence_band_top_eV": {"+1": -3.56, "0": 0.45, "-1": 6.96}, "formation_energy_with_fermi_level_in_mid_gap_eV": 0.45, "growth_for_these_energies": {"favours_the_defect": "most", "chemical_potentials_from_elements_at_0_K_eV": {"Mo": -4.8, "As": -2.27}, "in_equilibrium_with": ["solid Ba(AsF₆)F (structure by analogy)", "solid MoF₆ from the Materials Project", "solid Ba(AsF₃)(AsF₆)₂ (structure by analogy)"]}, "unpaired_electrons": {"+1": 0, "0": 1, "-1": 2}, "capture_of_a_carrier": {"charge_before": 1, "captures": "electron", "zero_phonon_line_eV": 4.05, "relaxation_energy_eV": 1.22, "mean_phonon_energy_meV": 58, "huang_rhys_factor": 21.0, "classical_barrier_to_nonradiative_capture_eV": 1.64, "emission_peak_if_radiative_eV": 2.83, "emission_width_at_300_K_eV": 0.7}}, "structure": {"cell": {"a": 4.907, "b": 5.307, "c": 9.556, "alpha": 76.6, "beta": 74.54, "gamma": 62.52}, "sites": [["Ba", "1a", 0, 0, 0], ["As", "1a", 0.4859, 0.5433, 0.2646], ["As", "1a", 0.9002, 0.6747, 0.7371], ["F", "1a", 0.0508, 0.512, 0.9065], ["F", "1a", 0.1001, 0.8836, 0.7138], ["F", "1a", 0.0845, 0.7476, 0.2861], ["F", "1a", 0.2105, 0.407, 0.652], ["F", "1a", 0.4546, 0.4612, 0.0965], ["F", "1a", 0.4509, 0.2412, 0.3538], ["F", "1a", 0.5191, 0.8523, 0.1496], ["F", "1a", 0.5228, 0.6446, 0.4104], ["F", "1a", 0.5892, 0.9331, 0.8489], ["F", "1a", 0.6913, 0.4653, 0.7942], ["F", "1a", 0.7356, 0.8453, 0.5885], ["F", "1a", 0.8889, 0.3548, 0.2093]], "relaxed_in": "r²SCAN+rVV10", "starting_structure": "a guess, made by putting other elements into another crystal's structure, and relaxing or resizing it with learned potentials"}, "ground_state": {"method": "r²SCAN+rVV10", "program": "our DFT code", "energy_above_hull_meV_per_atom": 0, "magnetic_order": "none"}, "notes_on_the_results": {"notes": ["Aligned by the mean electrostatic potential, HSE06's valence-band top lies 1.18 eV below r²SCAN+rVV10's, and its conduction-band bottom 0.56 eV above r²SCAN+rVV10's, whose gap is 6.32 eV with the supercell's settings. Unless it is said below, a deep level stays put while those edges move, so its depth changes by that edge's shift.", "At a charge of +1, it has 6 F at 1.79 to 1.92 Å, where As had 6 F at 1.68 to 1.82 Å, and lies 0.3 Å off the site. At a charge of 0, with one unpaired electron and 88% of the atoms' spin on one Mo, it has 6 F at 1.82 to 2.00 Å, where As had 6 F at 1.68 to 1.82 Å. At a charge of −1, with two unpaired electrons and 89% of the atoms' spin on one Mo, it has 6 F at 1.86 to 2.06 Å, where As had 6 F at 1.68 to 1.82 Å.", "At a charge of +1 the defect can capture an electron from the conduction-band bottom, which frees 4.05 eV. The atoms then move, by 4.1 amu^½ Å in mass-weighted distance, and give 1.22 eV to phonons, so the emission peaks at 2.83 eV. Of that relaxation, 0.58 eV is the correction for the cell's size, mostly for the ions' polarisation beyond it. The motion and its forces are only those within the cell. By the forces that set off that motion, the phonons' mean energy is 58 meV, and so the Huang–Rhys factor is 21. That makes the band 0.63 eV wide at half its height in the cold, and 0.70 eV at 300 K. The two states' parabolas cross 1.6 eV up, which is the classical barrier to capture without light. Any error in HSE06's gap passes into these energies. Stiff modes rule the phonons' mean energy, so the Huang–Rhys factor is a lower bound. This isn't the light of a transition within Mo's own d or f shells, which wasn't calculated. The electron is taken from its band's edge, though by this method it first traps itself in this crystal, by 2.01 eV, which would lower the zero-phonon line by as much. In our tests in GaN, this method's emission peaks were 0.15 to 0.9 eV too low.", "F₂ is taken as no richer than at 1000 K and 1 bar, and all else is at 0 K. With the Fermi level less than 3.56 eV above the valence-band top, or less than 1.10 eV below the conduction-band bottom, its energy is below zero, so it would form until it had pushed the Fermi level back.", "By this method, the last electron at a charge of −1 is bound hardly more deeply, if at all, than one that traps itself in the perfect crystal, which gains 2.01 eV with its self-interaction avoided. So it may belong or pass to the host, and that charge may not be stable. Each charge's spin was chosen at a k-point that splits degenerate levels, and in PBEsol unless another came close there, so a higher one may be the true one. Only the nearest neighbours are listed, so longer bonds may be left out. HSE06 often makes so wide a gap too narrow, by a few tenths of an eV or, in the widest, by over 2 eV, so levels may lie further from one edge or both than is given, and one just inside the true gap may be missed. The edges' error also passes into the formation energies of charged states, and of those with a shallow or localised carrier."], "on_the_method": {"known_error": "Twenty donors' levels were 0.15 eV from measured ones on average, but the seven deeper than 0.1 eV were 0.4 off and the worst 1.4; formation energies were 0.5 eV off for Schottky and Frenkel pairs, nearly all in halides, and a like calculation of neutral oxygen vacancies was 0.8 eV off."}}, "run_times": {"this_property": ["Our DFT code, r²SCAN single point (15 atoms, 60 k-points): 22 s on 4 vCPUs (AMD EPYC).", "Our DFT code, r²SCAN single point (15 atoms, 192 k-points): 12 s on 16 vCPUs (AMD EPYC).", "Our DFT code, r²SCAN single point with band energies, 2 runs (15 atoms, 60 k-points): 9 s (bands at 52 k-points) and 17 s (bands at 176 k-points) on 16 vCPUs (AMD EPYC).", "Our DFT code, HSE06 single point with band energies (15 atoms, 24 k-points, bands at 2 k-points): 84 s on 16 vCPUs (AMD EPYC).", "Our DFT code, r²SCAN single point with band energies (15 atoms, 96 k-points, bands at 4 k-points): 11 s on 16 vCPUs (AMD EPYC).", "Our DFT code, r²SCAN DFPT Γ-point phonons, permittivity and Born charges with their ground state (15 atoms, 60 k-points, further k-points of its own for the field's response): 45 s on 16 vCPUs (AMD EPYC).", "pydefect, finite-size charge corrections, 13 runs: 2 to 3 s each on 4 vCPUs, summing to 28 s.", "Its runs, timed or not, include those on the perfect crystal, and any on an element, but not those behind its hull of competing phases."]}}